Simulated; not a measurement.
{"formula": "YScSb2", "space_group": "Pmmn", "property": "Bader charges", "method": {"name": "r²SCAN+rVV10, with Bader's analysis of the density", "program": "our DFT code", "known_error": "In our tests on over 100 crystals, our DFT code's and VASP's mean charges of an element differed by 0.01 e in the median, and by about 0.3 e at most, in perchlorates, where our DFT code's match a calculation with all the electrons."}, "notes": ["Sites are numbered by element in the order of the structure's list, and are given only where an element's atoms differ by 0.05 e or more.", "A Bader charge is not an oxidation state: in a salt it's usually smaller, and in an alloy it also counts how the atoms share the space.", "Our own script averages the atoms' charges, and gives any maximum of the density on a bond between two like atoms of a non-metal or metalloid to those atoms.", "Electrons between the atoms, as in an electride, count as an atom's unless the density has a maximum there.", "The values leave out spin–orbit coupling."], "caution": "The crystal's structure or ground state is in some doubt; see the notes after the results.", "structure": {"origin_choice": 2, "cell": {"a": 4.255, "b": 6.05, "c": 8.503}, "sites": [["Y", "2a", 0.25, 0.25, 0.1274], ["Sc", "2a", 0.25, 0.25, 0.6242], ["Sb", "2b", 0.25, 0.75, 0.1353], ["Sb", "2b", 0.25, 0.75, 0.6133]], "relaxed_in": "r²SCAN+rVV10", "starting_structure": "a calculated one from the Alexandria database"}, "values": {"mean_charges_e": {"Y": 1.72, "Sc": 1.6, "Sb": -1.66}, "charges_of_unlike_sites_e": {"Sb1": -1.69, "Sb2": -1.63}, "mean_basin_volumes_Å3": {"Y": 16.5, "Sc": 12.5, "Sb": 40.2}}, "ground_state": {"method": "r²SCAN+rVV10", "program": "our DFT code", "energy_above_hull_meV_per_atom": 17, "magnetic_order": "none"}, "notes_on_the_results": {"notes": ["The remaining notes are on the crystal's structure and ground state.", "Another structure of this formula, one from Alexandria in space group R-3m, lies 7 meV per atom below the crystal."]}, "run_times": {"this_property": ["Our DFT code, r²SCAN+rVV10 single point with Bader charges (8 atoms, 384 k-points): 28 s on 4 vCPUs (AMD EPYC)."]}}